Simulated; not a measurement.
{"title": "On LaF₃(0001), one La atom takes 2 CF₃COO in exchange for the surface's halide", "sort": "ligand exchange", "process": "A model of a step in thermal atomic layer etching. Materials and reagents are varied systematically, so this pair needn't be a known or workable etch.", "surface": "LaF₃(0001). The reacting atom is one of the top La atoms, chosen for its low coordination. It starts with 9 F as neighbours, of which no F is terminal.", "notation": "Each energy is that of its equation's right side less the left, so it's negative where energy is released. What isn't in square brackets is a gas.", "series": [{"series": "On fluorides and fluorinated surfaces, a metal atom takes 2 CF₃COO in exchange for the surface's halide", "what_changes": "the surface", "here": "LaF₃(0001)"}, {"series": "On LaF₃(0001), one La atom takes 2 of an anionic ligand in exchange for the surface's halide", "what_changes": "the ligand", "here": "CF₃COO"}, {"series": "On LaF₃(0001), one La atom takes one CF₃COO after another", "what_changes": "their number", "here": 2}], "method": {"slab": "The slab was cut from the crystal, at r²SCAN+rVV10's lattice, as a stoichiometric and nonpolar one whose ending the learned potential PET-MAD chose. Both its sides were relaxed in r²SCAN+rVV10 before its lowest atoms were held. For this record DFT relaxed all but the 24 held atoms of the slab's 108 (La₂₇F₈₁), in a periodic cell of 12.39 by 12.39 Å at 60° (1.33 nm²) that is 30 Å high.", "dft": "Plane-wave PAW DFT in our DFT code, with a cutoff of 570 eV (around which the plane waves fade out), the Γ point alone, Gaussian smearing of 0.02 eV and a dipole correction. Each gas is one molecule in a box, at the same cutoff. Structures were converged on r²SCAN+rVV10's own forces, to 0.03 eV/Å unless a doubt says otherwise, by our optimiser, in which a learned potential only chooses the next point. Each energy is then a single point with a search for lower electronic states, magnetic ones included. The values in HSE06-D3(BJ), rev-vdW-DF2, RPBE and ωB97M-V are such single points on r²SCAN+rVV10's structures, and not those methods' own minima or saddles. RPBE has no dispersion term, so can put a state that dispersion binds, as it does a large adsorbed molecule, far too high.", "search": "Each changed surface was searched with the potential PET-MAD-S 1.6, learned from r²SCAN without spin, with D3(BJ) added, in 144 to 480 relaxations from random starts, short hot dynamics, ligands placed anew and hops of anions. Only forms in which every ligand is whole and bonded to the reacting atom, and no other metal atom has moved by over 1.6 Å, were counted. Those counts include a deeper search, from new starts and with more moves of anions, for the surface with 2 CF₃COO on its La atom and 2 F fewer and the surface without its La atom and 3 F. The vacancy was also searched without the limit on moves, which gained 0.1 eV at most. Molecules' shapes and spins were searched with the learned potential OrbMol-v2. DFT relaxed the lowest one or few of each, and its own lowest is given. A lower form may exist.", "crystal": "The bulk crystal is LaF₃ in the space group P-3c1, relaxed in r²SCAN+rVV10, with a 4×4×3 mesh of k-points."}, "known_errors": ["This sort missed our check against the temperatures at which chlorosilanes and TiCl₄ begin to etch fluoride powders, which tests only an order. Over 17 cases, the energy of an atom's whole removal from one flat face in r²SCAN+rVV10 put 28 of 38 like pairs (74%) in the measured order, where the mark was 75% and chance gives 50%. Those cases rest on seven slabs, and no other ligand or sort of surface was tested.", "A search with twice the effort and another seed led DFT to a form of one of the changed surfaces over 0.1 eV lower in 11 of 46 repeated cases (by up to 1.33 eV). Those repeats were made without any deeper search. On halides, slabs with 1.5 to 2.1 times the atoms changed 12 cases' energies by 0.076 eV on average (2.1% of their mean size), and by at most 0.22. VASP, on the same structures and where it found the same total moments, changed 26 cases' energies by 0.035 eV on average (1.3% of their mean size), and by at most 0.18. A finer k-mesh changed 24 cases' energies by 0.007 eV on average (0.2% of their mean size), and by at most 0.08.", "With two or more ligands on the atom, one search alone can miss a far lower form. ", "Molecules and crystals passed our check of the changes between like cases, against measured or tabulated enthalpies, which include the vibrations that these energies lack. r²SCAN+rVV10's mean errors, with their shares of the enthalpies' mean size, were 0.17 eV (5%) for 19 sublimations of halides, 0.10 eV (9%) for 13 gaseous dimers and adducts, 0.31 eV (33%) for 9 gas reactions that each exchange two to four F for Cl (half of it from InF₃ alone) and 0.33 eV (35%) for 4 reactions that form gaseous acetylacetonates. In the first two groups its values mostly lie above the enthalpies. On r²SCAN+rVV10's structures the four shares were 4, 8, 50 and 52% in HSE06-D3(BJ); 11, 10, 39 and 46% in rev-vdW-DF2; 43, 42, 41 and 53% in RPBE; 4, 5, 35 and 24% in ωB97M-V.", "Energies are electronic ones, extrapolated to no smearing, with no zero-point, thermal or entropy terms and no spin–orbit coupling. They hold for this slab and coverage, and the slab's size wasn't varied for this case.", "These are differences between minima. No barrier was calculated, nor any decomposition of the ligands, and each gas is the one written molecule, though some would condense or form larger ones."], "values": [{"quantity": "energy to take up the last ligand from its acid", "definition": "[the surface with 1 CF₃COO on its La atom and 1 F fewer] + CF₃COOH → [the surface with 2 CF₃COO on its La atom and 2 F fewer] + HF", "eV": {"r²SCAN+rVV10": -0.39, "HSE06-D3(BJ)": -0.36, "rev-vdW-DF2": -0.27, "RPBE": 0.4, "ωB97M-V": -0.45}, "agreement": "The 4 methods with dispersion agree on the sign, and span 0.18 eV, or 46% of r²SCAN+rVV10's value. RPBE, without dispersion, has the opposite sign to r²SCAN+rVV10."}, {"quantity": "energy for the atom to leave with its ligands", "definition": "[the surface with 2 CF₃COO on its La atom and 2 F fewer] → [the surface without its La atom and 3 F] + LaF(CF₃COO)₂", "eV": {"r²SCAN+rVV10": 6.57, "HSE06-D3(BJ)": 6.03, "rev-vdW-DF2": 5.45, "RPBE": 2.09, "ωB97M-V": 6.81}, "agreement": "The 4 methods with dispersion agree on the sign, and span 1.36 eV, or 21% of r²SCAN+rVV10's value. RPBE, without dispersion, has the same sign as r²SCAN+rVV10."}, {"quantity": "energy for the atom to leave as its plain halide", "definition": "[the starting surface] → [the surface without its La atom and 3 F] + LaF₃", "eV": {"r²SCAN+rVV10": 6.3, "HSE06-D3(BJ)": 5.88, "rev-vdW-DF2": 5.32, "RPBE": 3.04, "ωB97M-V": 6.5}, "agreement": "The 4 methods with dispersion agree on the sign, and span 1.18 eV, or 19% of r²SCAN+rVV10's value. RPBE, without dispersion, has the same sign as r²SCAN+rVV10."}, {"quantity": "energy of the whole removal from this site", "definition": "[the starting surface] + 2 CF₃COOH → [the surface without its La atom and 3 F] + LaF(CF₃COO)₂ + 2 HF", "eV": {"r²SCAN+rVV10": 5.91, "HSE06-D3(BJ)": 5.43, "rev-vdW-DF2": 5.04, "RPBE": 2.98, "ωB97M-V": 6.03}, "agreement": "The 4 methods with dispersion agree on the sign, and span 0.99 eV, or 17% of r²SCAN+rVV10's value. RPBE, without dispersion, has the same sign as r²SCAN+rVV10."}, {"quantity": "energy of the whole removal from the bulk crystal", "definition": "[one La atom's share of the bulk crystal] + 2 CF₃COOH → LaF(CF₃COO)₂ + 2 HF", "eV": {"r²SCAN+rVV10": 4.18, "HSE06-D3(BJ)": 3.96, "rev-vdW-DF2": 3.65, "RPBE": 2.31, "ωB97M-V": 4.26}, "agreement": "The 4 methods with dispersion agree on the sign, and span 0.61 eV, or 15% of r²SCAN+rVV10's value. RPBE, without dispersion, has the same sign as r²SCAN+rVV10."}], "states": {"about": "All of these are r²SCAN+rVV10's, unless a key names another method. An atom's number is its place in the cell, and a bonded neighbour is any atom within about 1.3 times the sum of the covalent radii. A slab's gap and edges are those of the whole thin slab at its k-points, surface states and underside included, so they aren't the material's own. Where a molecule has no bound empty level, its LUMO is a state of its box. The dipole is the whole cell's, and is positive where its positive end is on top. Numbers differ from state to state. Positions are those of the reacting atom, its ligands and their bonded neighbours, or of the atoms around a vacancy, with the vacuum along +z.", "each": [{"state": "the starting surface", "formula": "La₂₇F₈₁", "bonded_neighbours_Å": {"La27": "9 F at 2.37 to 2.97"}, "bonds_that_tie_it_to_the_surface_Å": {"La27": [2.37, 2.41, 2.42, 2.43, 2.48, 2.49, 2.51, 2.59, 2.97]}, "bader_charges_e": {"La27": 2.39}, "gap_eV": {"r²SCAN+rVV10": 6.93, "HSE06-D3(BJ)": 9.03}, "band_edges_from_the_vacuum_eV": {"r²SCAN+rVV10": {"highest_filled": -8.97, "lowest_empty": -2.04}, "HSE06-D3(BJ)": {"highest_filled": -10.04, "lowest_empty": -1.01}}, "dipole_e_Å": 0.01, "positions_Å": "La27 4.07 2.27 14.47; F65 6.55 1.16 13.26; F75 4.26 2.13 12.07; F83 3.93 4.47 13.26; F84 1.91 1.52 13.26; F85 4.13 0.00 13.67; F86 2.06 3.58 15.10; F87 6.19 3.58 14.66; F98 5.65 0.96 15.67; F99 2.54 0.83 15.67"}, {"state": "the surface with 1 CF₃COO on its La atom and 1 F fewer", "formula": "La₂₇C₂O₂F₈₃", "other_starts_relaxed_by_dft_lie_higher_by_eV": [0.0, 0.01, 0.05], "bonded_neighbours_Å": {"La27": "9 F at 2.39 to 2.99, O114 2.58"}, "bonds_that_tie_it_to_the_surface_Å": {"La27": [2.39, 2.41, 2.42, 2.47, 2.51, 2.53, 2.55, 2.68, 2.99]}, "ligands'_bonds_to_metal_atoms_Å": ["CF₃COO: O108–La5 2.66, O108–La22 2.61, F113–La5 2.83, O114–La27 2.58"], "rise_from_its_starting_place_Å": 0.07, "bader_charges_e": {"La27": 2.39, "O108": -1.29, "O114": -1.23, "sum over the ligands": -0.81}, "gap_eV": {"r²SCAN+rVV10": 5.49, "HSE06-D3(BJ)": 7.04}, "dipole_e_Å": -0.16}, {"state": "the surface with 2 CF₃COO on its La atom and 2 F fewer", "formula": "La₂₇C₄O₄F₈₅", "other_starts_relaxed_by_dft_lie_higher_by_eV": [0.0, 0.06, 0.08], "bonded_neighbours_Å": {"La27": "8 F at 2.40 to 2.96, O113 2.58, O120 2.59"}, "bonds_that_tie_it_to_the_surface_Å": {"La27": [2.4, 2.46, 2.46, 2.47, 2.49, 2.53, 2.57, 2.96]}, "ligands'_bonds_to_metal_atoms_Å": ["CF₃COO: O107–La5 2.66, O107–La22 2.61, F111–La22 2.84, O113–La27 2.58", "CF₃COO: O114–La19 2.57, F119–La7 2.89, O120–La7 2.59, O120–La27 2.59"], "rise_from_its_starting_place_Å": 0.03, "bader_charges_e": {"La27": 2.39, "O107": -1.29, "O113": -1.23, "O114": -1.23, "O120": -1.29, "sum over the ligands": -1.6}, "gap_eV": {"r²SCAN+rVV10": 5.39, "HSE06-D3(BJ)": 6.91}, "band_edges_from_the_vacuum_eV": {"r²SCAN+rVV10": {"highest_filled": -8.2, "lowest_empty": -2.81}, "HSE06-D3(BJ)": {"highest_filled": -9.15, "lowest_empty": -2.24}}, "dipole_e_Å": -0.26, "positions_Å": "La5 2.16 6.01 14.43; La7 6.07 -1.20 14.45; La19 8.36 2.39 14.54; La22 6.25 6.11 14.46; La27 4.01 2.32 14.51; F65 6.49 1.17 13.36; F75 4.27 2.17 12.06; F83 1.91 1.57 13.22; F84 4.12 0.03 13.78; F85 2.00 3.65 15.04; F86 6.16 3.64 14.58; F96 3.89 4.50 13.33; F97 2.35 0.90 15.64; O107 4.24 5.36 15.95; C108 4.57 4.51 16.83; C109 5.52 5.09 17.91; F110 5.99 4.19 18.74; F111 6.58 5.64 17.24; F112 4.94 6.07 18.60; O113 4.28 3.31 16.88; O114 7.31 2.02 16.85; C115 6.49 1.10 16.83; C116 6.55 0.00 17.92; F117 5.46 0.01 18.68; F118 7.62 0.10 18.69; F119 6.60 -1.21 17.29; O120 5.61 0.87 15.94"}, {"state": "CF₃COOH", "formula": "C₂HO₂F₃", "bonded_neighbours_Å": {"H1": "O2 0.97"}, "bader_charges_e": {"H1": 0.61, "O8": -1.18}}, {"state": "HF", "formula": "HF", "bonded_neighbours_Å": {"H1": "F2 0.92"}, "bader_charges_e": {"H1": 0.72, "F2": -0.72}}, {"state": "the surface without its La atom and 3 F", "formula": "La₂₆F₇₈", "other_starts_relaxed_by_dft_lie_higher_by_eV": [0.05, 0.15], "bonded_neighbours_Å": {"F82": "La15 2.37, La26 2.47, La14 2.67", "F73": "La25 2.37, La26 2.58, La24 2.66", "F81": "La5 2.45, La24 2.46, La22 2.61", "F94": "La7 2.43, La19 2.55, La25 2.61", "F84": "La19 2.33, La22 2.37", "F83": "La7 2.31, La14 2.42", "F95": "La14 2.32, La15 2.37", "La15": "8 F at 2.37 to 2.96"}, "gap_eV": {"r²SCAN+rVV10": 6.39, "HSE06-D3(BJ)": 8.53}, "dipole_e_Å": 0.2, "positions_Å": "La15 0.14 2.26 14.46; F73 4.30 2.24 11.92; F81 4.04 4.77 13.41; F82 2.01 1.29 13.35; F83 4.10 -0.75 15.29; F84 -5.83 3.83 15.07; F94 6.53 1.07 13.49; F95 1.17 0.60 15.81"}, {"state": "LaF(CF₃COO)₂", "formula": "LaC₄O₄F₇", "bonded_neighbours_Å": {"La1": "F2 2.07, O16 2.46, O9 2.46, O3 2.47, O10 2.47, C11 2.79, C4 2.79"}, "bader_charges_e": {"La1": 2.27, "F2": -0.72, "O3": -1.24, "O9": -1.24, "O10": -1.24, "O16": -1.24}, "homo_lumo_gap_eV": {"r²SCAN+rVV10": 5.66, "HSE06-D3(BJ)": 7.12}, "positions_Å": "La1 11.09 7.93 8.19; F2 11.99 7.87 6.33; O3 8.98 9.21 8.30; C4 8.31 8.15 8.33; C5 6.77 8.24 8.44; F6 6.33 9.47 8.20; F7 6.40 7.88 9.68; F8 6.19 7.41 7.57; O9 8.81 6.99 8.30; O10 12.28 6.72 9.98; C11 12.71 7.80 10.46; C12 13.63 7.76 11.71; F13 14.81 8.31 11.41; F14 13.07 8.47 12.70; F15 13.83 6.52 12.13; O16 12.44 8.93 9.99"}, {"state": "LaF₃", "formula": "LaF₃", "bonded_neighbours_Å": {"La1": "F2 2.10, F3 2.10, F4 2.10"}, "bader_charges_e": {"La1": 2.24, "F4": -0.75}}]}, "run_times": ["r²SCAN+rVV10 relaxation in our DFT code, with the learned potential PET-MAD choosing the steps, 15 runs (104 to 120 atoms): 36 to 249 s each on 16 vCPUs (AMD EPYC, Intel Xeon).", "r²SCAN+rVV10 single point in our DFT code, with a search for lower electronic states, 15 runs (104 to 120 atoms): 54 to 181 s each on 16 vCPUs (AMD EPYC, AMD EPYC 9755, Intel Xeon, Intel Xeon 6975P-C).", "search for low forms with the learned potential PET-MAD and D3(BJ), 7 runs (104 to 120 atoms): 1,548 to 4,685 s each on 16 vCPUs (AMD EPYC, Intel Xeon).", "search for low forms with the learned potential PET-MAD and D3(BJ) (108 atoms): 1,878 s on 32 vCPUs (AMD EPYC).", "rev-vdW-DF2 single point in our DFT code, with a search for lower electronic states, 5 runs (104 to 120 atoms): 42 to 170 s each on 16 vCPUs (AMD EPYC, AMD EPYC 9755, Intel Xeon).", "RPBE single point in our DFT code, with a search for lower electronic states, 5 runs (104 to 120 atoms): 34 to 104 s each on 16 vCPUs (AMD EPYC, AMD EPYC 9755, Intel Xeon).", "HSE06-D3(BJ) single point in our DFT code, with a search for lower electronic states, 4 runs (104 to 120 atoms): 15 to 18 s each on one H100.", "ωB97M-V single point in our DFT code, with a search for lower electronic states, 3 runs (104 to 108 atoms): 33 to 36 s each on one H200.", "ωB97M-V single point in our DFT code, with a search for lower electronic states, 2 runs (114 to 120 atoms): 42 to 44 s each on one H100.", "search for a molecule's low forms with the learned potential OrbMol-v2, 4 runs (2 to 16 atoms): 16 to 45 s each on 8 vCPUs (AMD EPYC, Intel Xeon).", "r²SCAN+rVV10 relaxation of a molecule in our DFT code, with the learned potential OrbMol-v2 choosing the steps, 4 runs (2 to 16 atoms): 12 to 65 s each on 16 vCPUs (AMD EPYC, Intel Xeon).", "r²SCAN+rVV10 single point of a molecule in our DFT code, with a search for lower electronic states, 3 runs (2 to 8 atoms): 30 to 38 s each on 8 vCPUs (AMD EPYC).", "rev-vdW-DF2 single point of a molecule in our DFT code, with a search for lower electronic states, 3 runs (2 to 8 atoms): 18 to 27 s each on 8 vCPUs (AMD EPYC).", "RPBE single point of a molecule in our DFT code, with a search for lower electronic states, 3 runs (2 to 8 atoms): 9 to 14 s each on 8 vCPUs (AMD EPYC).", "HSE06-D3(BJ) single point of a molecule in our DFT code, with a search for lower electronic states (8 atoms): 15 s on one H200.", "ωB97M-V single point of a molecule in our DFT code, with a search for lower electronic states (8 atoms): 19 s on one H200.", "HSE06-D3(BJ) single point of a molecule in our DFT code, with a search for lower electronic states, 2 runs (2 to 4 atoms): 19 to 27 s each on 8 vCPUs (AMD EPYC).", "ωB97M-V single point of a molecule in our DFT code, with a search for lower electronic states, 2 runs (2 to 4 atoms): 66 to 84 s each on 8 vCPUs (AMD EPYC).", "r²SCAN+rVV10 single point of a molecule in our DFT code, with a search for lower electronic states (16 atoms): 84 s on 16 vCPUs (AMD EPYC 9755).", "rev-vdW-DF2 single point of a molecule in our DFT code, with a search for lower electronic states (16 atoms): 46 s on 16 vCPUs (Intel Xeon 6975P-C).", "RPBE single point of a molecule in our DFT code, with a search for lower electronic states (16 atoms): 24 s on 16 vCPUs (Intel Xeon).", "HSE06-D3(BJ) single point of a molecule in our DFT code, with a search for lower electronic states (16 atoms): 11 s on one H100.", "ωB97M-V single point of a molecule in our DFT code, with a search for lower electronic states (16 atoms): 32 s on one H100.", "HSE06-D3(BJ) single point in our DFT code, with a search for lower electronic states (104 atoms): 16 s on one H200.", "r²SCAN+rVV10 single point of the bulk crystal in our DFT code, with a search for lower electronic states (24 atoms): 11 s on 16 vCPUs (AMD EPYC).", "rev-vdW-DF2 single point of the bulk crystal in our DFT code, with a search for lower electronic states (24 atoms): 9 s on 16 vCPUs (AMD EPYC).", "RPBE single point of the bulk crystal in our DFT code, with a search for lower electronic states (24 atoms): 9 s on 16 vCPUs (AMD EPYC).", "HSE06-D3(BJ) single point of the bulk crystal in our DFT code, with a search for lower electronic states (24 atoms): 364 s on 16 vCPUs (AMD EPYC).", "ωB97M-V single point of the bulk crystal in our DFT code, with a search for lower electronic states (24 atoms): 36 s on one H200."]}